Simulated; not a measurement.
{"formula": "RbK4I4Br", "space_group": "I4/m", "property": "band gap", "method": {"name": "HSE06, without phonons or spin–orbit coupling, but for the values that name the coupling", "program": "dft"}, "notes": ["The change that spin–orbit coupling makes to the gap is from HSE06 made self-consistent with it."], "values": {"band_gap_eV": 5.01, "gap_type": "direct", "valence_top_at": "Γ", "conduction_bottom_at": "Γ", "least_direct_gap_eV": 5.01, "band_gap_with_spin_orbit_eV": 4.69, "least_direct_gap_with_spin_orbit_eV": 4.69}, "structure": {"cell": {"a": 11.04, "c": 6.966}, "sites": [["Rb", "2a", 0, 0, 0], ["K", "8h", 0.2118, 0.4009, 0], ["I", "8h", 0.0988, 0.6927, 0], ["Br", "2b", 0, 0, 0.5]], "relaxed_in": "r²SCAN+rVV10", "starting_structure": "a calculated one, made by putting other elements into a structure from the Materials Project or the Crystallography Open Database and relaxing it with the learned potential PET-OMat"}, "ground_state": {"method": "r²SCAN+rVV10", "program": "dft", "energy_above_hull_meV_per_atom": 8, "band_gap_eV": 4.53, "band_gap_with_spin_orbit_eV": 4.23, "magnetic_order": "none"}, "notes_on_the_results": {"on_the_method": {"known_error": "In our tests on ten ionic halides to which it gave 4 to 6 eV, HSE06 was 1.1 to 2.6 eV narrower than the measured band gap."}}, "run_times": {"this_property": ["HSE06 single point with band energies (10 atoms, 3×3×3 k-mesh, bands at 4 k-points): 12 s on 16 vCPUs (AMD EPYC).", "HSE06 single point (10 atoms, 3×3×3 k-mesh): 10 s on 16 vCPUs (AMD EPYC).", "HSE06+SOC single point (10 atoms, 3×3×3 k-mesh): 71 s on 16 vCPUs (AMD EPYC).", "Together these used 25 vCPU-minutes."]}}